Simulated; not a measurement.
{"material": "amorphous SiO₂/largely crystalline HfO₂ with an oxide layer of 50% Nd and 50% P", "family": "dipole layers between amorphous silica and largely crystalline hafnia", "design": {"dopant": "Nd", "codopant": "P", "share": 50}, "added_cations_1e14_per_cm2": {"Nd": 3.63, "P": 3.63}, "method": "Learned potentials made this structure. NEP89 quenched the two films, and PET-MAD relaxed them, and then, with every mass set to 25 u, melted the middle of the stack at 5000 K, held it at 3200 K for 4.5 ps, cooled it to 1400 K in 9 ps and then to 100 K, and relaxed it. r²SCAN in our DFT code at 500 eV (PAW, Γ point, dipole correction) then relaxed it for up to 12 steps, towards 0.12 eV/Å. Atoms tagged 0 stayed where the potentials put them, and those tagged 2 moved as one body. The undoped stacks' and crystalline oxides' values were calculated beforehand in our DFT code, with the same PAW files. A threshold shift is the vacuum step of a blank, which is the same stack with a layer of HfO₂, less this stack's. The learned potential is poor for open 4f shells, so it melted La in place of Nd, and only the DFT relaxation tells the two apart. There Nd is trivalent, with its 4f electrons held in the core, so their levels are left out of the gap. In trials with P alone, no chain of bonds joined the silica to the hafnia in 3 of 16 cells. The shift of such a cell is that of two separate faces with the oxide between them, and not of a bonded gate stack.", "check_against_measurements": "This method missed its check: for six elements, differences between mean shifts were 0.32 V off, where 0.25 was allowed and predicting no change gives 0.44. That supports a large change's direction, and not its size. The other quantities are unchecked. No measured shift was compared for Nd. No measured shift was compared for P.", "limits": "There is no silicon channel, gate metal or fixed charge, and the layer was put at the interface by hand. The potentials have no explicit long-range electrostatics. PET-MAD's energies favour large dipoles more than r²SCAN's do, so it probably exaggerates differences between layers. The slab's free faces can set its gap. The melt's height is fixed by an assumed volume for each oxide, which the added thickness mostly repeats.", "note": "This is one small glass. Its step scatters from glass to glass by 0.6 to 1.2 V, depending on the layer, so only the mean of many is a prediction. A state's shares are as our DFT code divides it among the atoms, and another division would give other shares.", "caution": "Some of these results are doubtful; see the notes after them.", "zero_of_the_shifts": "The blank only adds HfO₂ to HfO₂, which should shift nothing, yet its vacuum step lies 0.26 ± 0.05 V from that of the stack with no layer, for an unknown cause. So the zero of these shifts is unsure by about that much, and those from the blank were mostly more negative than the measured ones.", "threshold_shift_of_all_cells_V": {"mean": -0.519, "standard_error": 0.081, "cells": 128, "mean_from_the_stack_with_no_layer": -0.254}, "r2SCAN": {"vacuum_step_hafnia_less_silica_eV": -1.716, "slab_gap_eV": 3.834, "highest_filled_state_shares": {"O": 0.95, "Si": 0.04, "Hf": 0.0, "P": 0.0, "Nd": 0.01}, "lowest_empty_state_shares": {"O": 0.39, "Si": 0.0, "Hf": 0.6, "P": 0.0, "Nd": 0.02}, "threshold_shift_V": 1.262, "largest_force_left_eV_per_angstrom": 0.042, "dopants": {"Nd": {"effective_coordination_number": 5.18, "oxygen_bond_angstrom": 2.396, "share_of_its_oxygens_on_Si": 0.38, "share_of_its_oxygens_on_Hf": 0.48}, "P": {"effective_coordination_number": 3.94, "oxygen_bond_angstrom": 1.539, "share_of_its_oxygens_on_Si": 0.07, "share_of_its_oxygens_on_Hf": 0.53}}, "Si_O_Si_bridges": 42, "oxygens_on_one_Si": 12, "O_O_bonds": 0}, "structure_from_the_learned_potentials": {"cell_angstrom": [10.5, 10.5, 30.0], "elements": "O O Si Si Si O O O Si O O Si O O Si O Si O Si Si O O O O O Si O Si O O O O Si O Si Si O O Si O O O O Si O O O O O O Si O O Si O O O O O O Si O Si O Si Si O O O Si Si O O O O O O O Hf O O Hf O Hf O Hf Hf O Hf O Hf Hf O O Hf O O O Hf O O O O O O Hf O O Hf O O Hf O O Hf O Hf O Hf O Hf Hf Hf O Hf O Hf O O O Hf O O O O O O O O O Hf O O Hf P Nd P O O Nd O O O P O O Nd O O O O O Nd O O P O O", "tags": "111000111001100110111010000111100000001000100111101011110011111010111000221111211121221112211211222122211221112111112111122122111212121122111112111111111111111111111111", "positions_angstrom": [[4.096, 9.254, 10.348], [9.663, 0.699, 10.557], [0.934, 6.531, 10.952], [5.177, 0.056, 6.88], [10.236, 8.836, 7.266], [8.065, 0.122, 8.579], [2.294, 2.875, 12.753], [1.806, 10.419, 10.473], [9.691, 1.255, 12.069], [1.141, 4.42, 7.659], [4.697, 5.555, 5.699], [1.268, 3.372, 11.64], [6.759, 9.949, 13.742], [2.021, 5.082, 5.295], [1.091, 3.98, 6.093], [7.51, 7.232, 15.423], [2.978, 5.875, 19.445], [6.965, 6.523, 6.843], [9.058, 9.995, 9.685], [4.846, 5.158, 9.453], [1.07, 6.371, 9.348], [5.476, 10.496, 8.443], [8.171, 6.767, 9.255], [4.266, 1.364, 6.481], [8.49, 2.088, 6.85], [3.159, 6.142, 5.825], [2.283, 10.496, 5.509], [4.959, 0.089, 9.983], [1.228, 5.027, 11.559], [1.59, 2.605, 10.203], [5.147, 6.718, 9.903], [9.384, 10.019, 6.47], [2.674, 8.983, 6.023], [4.204, 9.258, 6.6], [2.622, 1.268, 6.493], [8.585, 3.684, 6.506], [8.774, 4.814, 7.687], [2.877, 6.382, 7.412], [2.335, 1.258, 9.671], [6.706, 0.15, 6.274], [2.934, 7.616, 5.141], [1.292, 8.655, 6.855], [3.117, 9.752, 12.726], [8.154, 0.487, 7.001], [1.854, 2.555, 5.915], [8.341, 8.936, 10.696], [3.254, 4.793, 9.362], [1.795, 7.028, 19.153], [5.494, 4.622, 10.874], [9.471, 7.399, 7.073], [6.687, 0.637, 12.642], [7.084, 4.106, 5.916], [7.238, 6.685, 11.687], [0.382, 9.622, 14.177], [6.092, 0.298, 11.16], [4.73, 6.738, 12.624], [10.009, 3.853, 5.66], [5.543, 4.683, 8.063], [2.005, 7.755, 11.326], [9.894, 6.907, 11.32], [8.414, 7.304, 10.748], [5.686, 1.829, 13.265], [2.713, 9.274, 11.221], [2.164, 1.002, 8.053], [5.662, 6.215, 11.43], [2.068, 5.464, 8.476], [10.28, 2.771, 12.073], [3.928, 1.361, 10.026], [8.156, 1.314, 12.576], [8.352, 6.4, 7.705], [6.032, 5.204, 6.589], [10.206, 9.215, 8.846], [9.288, 3.319, 23.214], [1.782, 10.179, 22.595], [7.442, 8.969, 21.236], [1.847, 1.686, 21.1], [1.787, 9.996, 19.239], [8.039, 0.371, 16.591], [3.225, 8.58, 23.044], [1.262, 2.939, 18.795], [5.697, 3.652, 19.988], [3.947, 4.23, 16.617], [9.867, 8.663, 24.859], [5.871, 3.709, 21.993], [1.813, 1.584, 24.52], [2.994, 1.543, 22.857], [6.826, 6.817, 17.296], [2.429, 5.242, 20.859], [8.611, 1.614, 17.983], [4.042, 3.361, 23.01], [8.6, 1.4, 23.01], [0.612, 0.063, 20.855], [9.798, 0.195, 18.998], [6.724, 4.736, 23.755], [5.831, 10.402, 21.896], [5.152, 9.136, 20.252], [9.679, 7.013, 22.973], [7.126, 7.726, 24.785], [5.85, 6.6, 23.834], [0.022, 5.277, 14.829], [9.793, 10.154, 22.719], [1.418, 3.535, 22.721], [1.894, 8.631, 24.674], [6.765, 1.928, 22.301], [1.136, 8.257, 13.836], [0.539, 6.906, 24.434], [1.636, 6.795, 22.735], [1.272, 10.404, 15.334], [5.43, 1.801, 19.027], [8.262, 8.397, 17.798], [1.806, 5.01, 24.743], [3.388, 8.818, 19.352], [4.478, 10.45, 18.077], [2.421, 5.642, 15.612], [8.343, 9.354, 19.494], [2.651, 8.305, 21.175], [8.633, 5.223, 22.975], [10.147, 8.547, 20.427], [0.416, 3.27, 20.673], [7.667, 4.458, 21.319], [0.739, 6.925, 20.924], [2.936, 5.156, 23.035], [0.425, 3.368, 24.415], [4.95, 5.715, 21.986], [8.296, 8.522, 23.38], [9.809, 1.403, 24.702], [5.898, 7.282, 20.862], [10.231, 5.208, 21.117], [9.257, 3.281, 19.357], [7.292, 10.316, 23.378], [7.612, 9.311, 15.437], [9.829, 5.194, 24.755], [0.596, 4.711, 17.187], [5.31, 8.371, 22.597], [7.332, 6.831, 22.389], [4.292, 6.848, 19.523], [3.855, 6.746, 24.095], [4.221, 0.004, 23.282], [7.181, 0.535, 19.348], [8.022, 5.234, 17.335], [7.595, 4.384, 19.238], [7.013, 6.486, 19.394], [4.662, 1.274, 20.904], [0.601, 10.253, 24.308], [0.948, 3.163, 17.313], [0.552, 9.239, 17.257], [4.447, 9.556, 16.816], [0.546, 7.074, 16.546], [7.032, 2.876, 15.215], [2.918, 1.366, 14.198], [5.782, 8.763, 16.715], [3.296, 8.553, 17.191], [3.106, 4.84, 18.292], [0.919, 5.731, 15.959], [0.091, 0.255, 13.012], [4.533, 3.283, 14.79], [8.189, 5.022, 14.89], [2.094, 2.909, 16.343], [9.51, 9.238, 14.958], [9.814, 1.647, 21.296], [10.218, 2.357, 16.888], [7.036, 2.788, 18.102], [3.314, 7.727, 14.039], [6.397, 4.356, 13.406], [4.467, 2.612, 17.567], [5.956, 3.124, 14.171], [4.189, 10.165, 15.464], [5.335, 5.655, 16.645]]}, "structure_after_r2SCAN": {"cell_angstrom": [10.5, 10.5, 30.0], "elements": "O O Si Si Si O O O Si O O Si O O Si O Si O Si Si O O O O O Si O Si O O O O Si O Si Si O O Si O O O O Si O O O O O O Si O O Si O O O O O O Si O Si O Si Si O O O Si Si O O O O O O O Hf O O Hf O Hf O Hf Hf O Hf O Hf Hf O O Hf O O O Hf O O O O O O Hf O O Hf O O Hf O O Hf O Hf O Hf O Hf Hf Hf O Hf O Hf O O O Hf O O O O O O O O O Hf O O Hf P Nd P O O Nd O O O P O O Nd O O O O O Nd O O P O O", "tags": "111000111001100110111010000111100000001000100111101011110011111010111000221111211121221112211211222122211221112111112111122122111212121122111112111111111111111111111111", "positions_angstrom": [[4.032, 9.268, 10.314], [9.644, 0.702, 10.546], [0.888, 6.517, 10.92], [5.177, 0.056, 6.88], [10.236, 8.836, 7.266], [8.065, 0.122, 8.579], [2.212, 2.804, 12.695], [1.736, 10.435, 10.423], [9.63, 1.307, 12.033], [1.141, 4.42, 7.659], [4.697, 5.555, 5.699], [1.213, 3.373, 11.605], [6.674, 9.855, 13.518], [2.021, 5.082, 5.295], [1.091, 3.98, 6.093], [7.275, 7.106, 15.126], [2.566, 5.827, 19.065], [6.965, 6.523, 6.843], [9.053, 9.99, 9.679], [4.829, 5.186, 9.432], [1.043, 6.366, 9.321], [5.476, 10.496, 8.443], [8.122, 6.773, 9.243], [4.266, 1.364, 6.481], [8.49, 2.088, 6.85], [3.159, 6.142, 5.825], [2.283, 10.496, 5.509], [4.904, 0.094, 9.944], [1.216, 5.03, 11.539], [1.532, 2.625, 10.158], [5.097, 6.759, 9.862], [9.384, 10.019, 6.47], [2.674, 8.983, 6.023], [4.204, 9.258, 6.6], [2.622, 1.268, 6.493], [8.585, 3.684, 6.506], [8.774, 4.814, 7.687], [2.877, 6.382, 7.412], [2.292, 1.282, 9.658], [6.706, 0.15, 6.274], [2.934, 7.616, 5.141], [1.292, 8.655, 6.855], [2.965, 9.758, 12.668], [8.154, 0.487, 7.001], [1.854, 2.555, 5.915], [8.338, 8.936, 10.696], [3.244, 4.791, 9.36], [1.388, 6.989, 18.769], [5.469, 4.674, 10.852], [9.471, 7.399, 7.073], [6.641, 0.614, 12.513], [7.084, 4.106, 5.916], [7.181, 6.709, 11.674], [0.23, 9.588, 14.072], [6.099, 0.29, 11.03], [4.648, 6.785, 12.584], [10.009, 3.853, 5.66], [5.543, 4.683, 8.063], [1.978, 7.742, 11.273], [9.844, 6.868, 11.28], [8.372, 7.305, 10.734], [5.592, 1.743, 13.128], [2.633, 9.283, 11.148], [2.164, 1.002, 8.053], [5.593, 6.268, 11.4], [2.068, 5.464, 8.476], [10.194, 2.825, 12.007], [3.883, 1.369, 10.025], [8.091, 1.331, 12.528], [8.352, 6.4, 7.705], [6.032, 5.204, 6.589], [10.206, 9.215, 8.846], [8.886, 3.251, 22.842], [1.38, 10.112, 22.223], [7.056, 8.886, 20.871], [1.452, 1.626, 20.726], [1.416, 9.913, 18.89], [7.581, 0.275, 16.356], [2.822, 8.512, 22.672], [0.881, 2.859, 18.411], [5.29, 3.606, 19.649], [3.625, 4.177, 16.288], [9.464, 8.595, 24.487], [5.464, 3.635, 21.641], [1.41, 1.517, 24.148], [2.591, 1.475, 22.485], [6.548, 6.702, 16.967], [2.002, 5.192, 20.471], [8.241, 1.573, 17.624], [3.64, 3.294, 22.638], [8.197, 1.332, 22.638], [0.216, 0.01, 20.479], [9.412, 0.133, 18.645], [6.321, 4.668, 23.383], [5.439, 10.338, 21.533], [4.776, 9.078, 19.887], [9.276, 6.945, 22.601], [6.723, 7.658, 24.413], [5.448, 6.532, 23.462], [-0.22, 5.18, 14.376], [9.391, 10.086, 22.347], [1.015, 3.467, 22.349], [1.491, 8.563, 24.302], [6.364, 1.86, 21.942], [0.864, 8.226, 13.577], [0.137, 6.838, 24.062], [1.234, 6.727, 22.363], [1.16, 10.209, 15.286], [5.041, 1.743, 18.704], [8.096, 8.291, 17.443], [1.403, 4.942, 24.371], [3.02, 8.758, 18.986], [4.136, 10.364, 17.718], [2.164, 5.513, 15.206], [7.945, 9.307, 19.127], [2.273, 8.225, 20.809], [8.23, 5.155, 22.603], [9.756, 8.496, 20.062], [0.03, 3.215, 20.289], [7.274, 4.376, 20.967], [0.334, 6.863, 20.558], [2.534, 5.088, 22.663], [0.022, 3.3, 24.043], [4.544, 5.648, 21.628], [7.893, 8.455, 23.008], [9.406, 1.335, 24.33], [5.496, 7.213, 20.501], [9.831, 5.149, 20.75], [8.886, 3.225, 19.003], [6.89, 10.248, 23.006], [7.414, 9.182, 15.21], [9.427, 5.126, 24.383], [0.277, 4.599, 16.739], [4.907, 8.303, 22.225], [6.927, 6.763, 22.023], [3.889, 6.777, 19.19], [3.452, 6.678, 23.723], [3.818, -0.064, 22.91], [6.791, 0.478, 19.053], [7.733, 5.124, 17.022], [7.213, 4.309, 18.911], [6.661, 6.438, 19.054], [4.247, 1.223, 20.577], [0.198, 10.185, 23.936], [0.6, 3.052, 16.92], [0.139, 9.003, 17.053], [4.224, 9.398, 16.524], [0.311, 6.952, 16.12], [6.903, 2.82, 15.065], [2.704, 1.234, 14.125], [5.584, 8.65, 16.551], [3.093, 8.368, 16.852], [2.702, 4.795, 17.914], [0.654, 5.616, 15.526], [0.037, 0.358, 13.03], [4.367, 3.115, 14.622], [7.992, 4.944, 14.639], [1.764, 2.768, 15.978], [9.343, 9.254, 14.869], [9.424, 1.592, 20.931], [9.849, 2.272, 16.502], [6.648, 2.719, 17.801], [3.058, 7.728, 13.856], [6.198, 4.286, 13.291], [4.054, 2.544, 17.281], [5.805, 3.026, 14.035], [4.055, 9.936, 15.132], [5.029, 5.561, 16.393]]}, "notes_on_the_results": {"known_limit": "Where our DFT code holds a lanthanide's 4f shell in the core, it uses pslibrary's PAW files with an added f projector. That projector was set by agreement with VASP, so a repeat in VASP isn't wholly independent. "}, "run_times": ["melt and quench of 2 cells with the learned potential PET-MAD, 64 runs (168 atoms): 2,090 to 5,038 s each on 4 vCPUs (AMD EPYC, Intel Xeon).", "r²SCAN relaxation in our DFT code, 128 runs (168 atoms): 156 to 801 s each on 16 vCPUs (AMD EPYC, Intel Xeon).", "HSE06 single point in our DFT code, 4 runs (168 atoms): 459 to 855 s each on 16 vCPUs (AMD EPYC, Intel Xeon)."]}